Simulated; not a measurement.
{"formula": "MgV4O8", "space_group": "C2", "property": "electric field gradients and quadrupole couplings", "method": {"name": "r²SCAN+U (U = 1 eV on V)", "program": "dft", "known_error": "In our tests on 74 crystals, none a known magnet or with a U, 83 quadrupole couplings lay typically 10% from the measured ones, but small ones can be far off, and in four salts with nearly degenerate d orbitals Fe's Mössbauer splittings were mostly 1.6 to 3 times too large."}, "notes": ["The gradients are for atoms at rest. Vzz is the tensor's principal value of largest size. A coupling is the size of eQVzz/h, for the isotope's tabulated quadrupole moment Q (Stone, IAEA, INDC(NDS)-0833, 2021). A site's number counts its element's sites in the structure's order.", "The gradients are those of the magnetic state, whose order, uneven filling of the orbitals or slight distortion can give a site a gradient or an asymmetry that the structure's symmetry forbids. Where it makes a site's atoms differ, the largest is given. An NQR line leaves out the hyperfine field of that order, which would split it.", "The remaining notes are on the crystal's structure and ground state.", "The crystal's structure is within 0.1 Å of space group Imm2.", "In our tests on oxides, the gap in r²SCAN with a U missed measured ones by 0.5 eV on average, and was about as often too wide as too narrow.", "r²SCAN+U can choose the wrong magnetic order, or give one to a crystal that really has none."], "caution": "Some of these results are doubtful; see the notes after them.", "values": {"sites": {"Mg": {"Vzz_1e21_V_per_m2": 0.61, "asymmetry": 0.29, "isotope": "25Mg", "quadrupole_coupling_size_MHz": 2.95, "highest_NQR_line_MHz": 0.871}, "V1": {"Vzz_1e21_V_per_m2": 4.9, "asymmetry": 0.24, "Vzz_axis": "at 15° to its shortest bond (to O)", "isotope": "51V", "quadrupole_coupling_size_MHz": 6.16, "highest_NQR_line_MHz": 1.31}, "V2": {"Vzz_1e21_V_per_m2": 5.53, "asymmetry": 0.85, "Vzz_axis": "at 60° to its shortest bond (to O)", "isotope": "51V", "quadrupole_coupling_size_MHz": 6.96, "highest_NQR_line_MHz": 1.37}, "O1": {"Vzz_1e21_V_per_m2": -1.01, "asymmetry": 0.14, "isotope": "17O", "quadrupole_coupling_size_MHz": 0.622, "highest_NQR_line_MHz": 0.186}, "O2": {"Vzz_1e21_V_per_m2": -2.32, "asymmetry": 0.67, "isotope": "17O", "quadrupole_coupling_size_MHz": 1.43, "highest_NQR_line_MHz": 0.4}, "O3": {"Vzz_1e21_V_per_m2": -1.53, "asymmetry": 0.36, "isotope": "17O", "quadrupole_coupling_size_MHz": 0.948, "highest_NQR_line_MHz": 0.277}, "O4": {"Vzz_1e21_V_per_m2": 0.45, "asymmetry": 0.28, "isotope": "17O", "quadrupole_coupling_size_MHz": 0.278, "highest_NQR_line_MHz": 0.082}}}, "structure": {"cell": {"a": 8.502, "b": 7.995, "c": 5.974, "beta": 134.23}, "sites": [["Mg", "2a", 0, 0, 0], ["V", "4c", 0.0001, 0.3904, 0.7513], ["V", "4c", 0.2424, 0.1174, 0.7447], ["O", "4c", 0.0023, 0.1365, 0.7278], ["O", "4c", 0.0034, 0.6107, 0.2258], ["O", "4c", 0.2076, 0.3811, 0.2069], ["O", "4c", 0.222, 0.369, 0.7202]], "relaxed_in": "r²SCAN+U (U = 1 eV on V)", "starting_structure": "a calculated one from the Materials Project"}, "ground_state": {"method": "r²SCAN+U", "program": "dft", "energy_above_hull_meV_per_atom": 83, "magnetic_order": "antiferromagnetic"}, "notes_on_the_results": {"notes": ["By Löwdin's projections, V1's d orbitals hold 3.21 electrons, and dxy + dx²−y² − (dxz + dyz)/2 − dz² is +0.50, with z along the axis of Vzz; V2's d orbitals hold 3.29 electrons, and dxy + dx²−y² − (dxz + dyz)/2 − dz² is +0.36, with z along the axis of Vzz. These counts move charge from anions to cations, so they compare only between sites with like neighbours, and to about 0.03 electron. A positive imbalance makes Vzz more positive, but uneven p orbitals, which aren't counted, often outweigh it.", "Where the asymmetry is near 1, Vzz's sign and axis say little.", "The remaining notes are on the crystal's structure and ground state.", "The crystal's relaxation began in space group P1 with 13 atoms in the primitive cell, and ended within 0.03 Å of the higher symmetry of space group C2.", "Another structure of this formula, one from the Materials Project in space group C2/m, lies 16 meV per atom below the crystal.", "The electrons with a U may settle in several states, and this is the lowest that a search found in this cell."]}, "run_times": {"this_property": ["r²SCAN+U single point with electric field gradients (26 atoms, 168 k-points, spin-polarised): 2.2 min on 16 vCPUs (AMD EPYC).", "r²SCAN+U single point (26 atoms, 168 k-points, spin-polarised): 2.7 min on 16 vCPUs (AMD EPYC).", "Together these used 79 vCPU-minutes."]}}